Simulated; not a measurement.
{"formula": "I3Cl", "space_group": "Cmc2_1", "property": "refractive index and optical absorption", "method": {"name": "r²SCAN+rVV10 by independent particles, moved to HSE06's gap, without excitons, local fields, phonons or spin–orbit coupling", "program": "dft", "known_error": "In our tests on 54 crystals with direct gaps over 1.2 eV, it missed the refractive index measured below the gap by 3% on average, while Abbe numbers were about a quarter too high, and absorption near the edge was often only half the measured."}, "notes": ["Local fields would lower the index and the absorption most for light polarised perpendicular to its chains. If p, d or f levels of I form a band edge, spin–orbit coupling mixes them, which can brighten a weak or forbidden transition, though not one that parity forbids, and can shrink the spread between polarisations.", "The onsets share the error of HSE06's gap. In our tests on 150 semiconductors to which it gave 1 to 4 eV, HSE06 missed the measured gap by 0.3 eV on average, and was up to about 1 eV too narrow in ionic ones.", "Coordinates of k are in the reciprocal axes of the conventional cell.", "The remaining notes are on the crystal's structure and ground state.", "The gap of a halide in r²SCAN+rVV10 is typically 25 to 35% too narrow, by our tests."], "caution": "Some of these results are doubtful; see the notes after them.", "structure": {"cell": {"a": 7.537, "b": 11.731, "c": 8.454}, "sites": [["I", "4a", 0, -0.0026, 0], ["I", "4a", 0, 0.1704, 0.2438], ["I", "4a", 0, 0.4945, 0.7926], ["Cl", "4a", 0, 0.3739, 0.545]], "relaxed_in": "r²SCAN+rVV10", "starting_structure": "a calculated one, made by putting other elements into a structure from the Materials Project or the Crystallography Open Database and relaxing it with the learned potential PET-OMat"}, "values": {"refractive_index_at_long_wavelengths": 2.3, "electronic_permittivity": 5.29, "refractive_index_at_589_nm": 2.65, "refractive_index_at_589_nm_by_polarisation": {"along a": 1.69, "along b": 2.76, "along c": 3.25}, "birefringence_at_long_wavelengths": 1.077, "birefringence_at_589_nm": 1.564, "abbe_number": null, "onset_of_direct_absorption_at_1_per_μm_eV": 2.59, "onset_above_band_gap_eV": 0.58, "onset_of_direct_absorption_at_10_per_μm_eV": 2.65, "direct_absorption_at_589_nm_per_μm": 0.015, "efficiency_of_an_ideal_solar_cell_0.5_μm_thick_by_direct_absorption_percent": 9.3}, "ground_state": {"method": "r²SCAN+rVV10", "program": "dft", "energy_above_hull_meV_per_atom": 81, "magnetic_order": "none"}, "notes_on_the_results": {"notes": ["Every transition is moved up by 0.73 eV, which makes the least direct gap 2.01 eV, as in HSE06. That is also its band gap.", "The transition across r²SCAN+rVV10's least direct gap, at a point near k = (0, 0.44, 0), is forbidden or nearly so: its Kane energy 2|p|²/m is under 0.01 eV. The first transition at that point whose mean Kane energy is 1 eV or more lies 1.35 eV higher.", "Direct absorption that is under 1 per μm, but can still matter in a thick piece, begins at the least direct gap of 2.01 eV.", "Some polarisation reaches 1 per μm at 2.58 eV, and at 2.69 eV all of them do, a spread of 0.11 eV. By axis, it is first reached at 2.69 eV along a, 2.58 eV along b and 2.59 eV along c.", "Up to 9 eV, the mean ε₂, smoothed by 0.1 eV, has 5 peaks, of which the lowest in energy and the most prominent are 7.0 at 3.0 eV, 8.9 at 3.5 eV, 3.5 at 5.1 eV and 3.2 at 6.4 eV.", "Light of 589 nm lies above the direct gap, so the index there is the real part of a complex one, which we haven't tested and which can change fast with the wavelength. The mean index rises by 0.6149 from 656 to 486 nm, for an Abbe number of 2.7, which doesn't count, since the crystal absorbs at or near those wavelengths.", "Sunlight (AM1.5G) offers 14.4 mA/cm² above the band gap of 2.01 eV, of which a film 500 nm thick on a mirror, with no reflection at its front, absorbs 6.0. With only the radiative loss of a perfect absorber with that gap, a film's efficiency would be 9.3%.", "Spin–orbit coupling, which is left out, narrows the least direct gap by 0.07 eV, and may move the onsets by as much.", "The remaining notes are on the crystal's structure and ground state.", "The crystal's relaxation moved far from the starting structure.", "The crystal lies 81 meV per atom above another structure of this formula, one built by analogy in space group Pmmn."]}, "run_times": {"this_property": ["HSE06 single point with band energies (8 atoms, 48 k-points, bands at 4 k-points): 65 s on 16 vCPUs (Intel Xeon).", "r²SCAN+rVV10 single point with independent-particle optics (8 atoms, 48 k-points, 120 bands, k·p interpolation between the k-points): 1.8 min on 4 vCPUs (Intel Xeon).", "r²SCAN+rVV10 single point with independent-particle optics (8 atoms, 48 k-points, 1 k-point for the optics, 16 empty bands): 39 s on 4 vCPUs (Intel Xeon).", "Together these used 27 vCPU-minutes."]}}